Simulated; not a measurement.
{"formula": "ScInO3", "space_group": "R-3", "property": "refractive index and optical absorption", "method": {"name": "r²SCAN by independent particles, moved to HSE06's gap, without excitons, local fields, phonons or spin–orbit coupling", "program": "dft", "known_error": "In our tests on 54 crystals with direct gaps over 1.2 eV, it missed the refractive index measured below the gap by 3% on average, while Abbe numbers were about a quarter too high, and absorption near the edge was often only half the measured."}, "notes": ["Coordinates of k are in the reciprocal axes of the conventional cell.", "The remaining notes are on the crystal's structure and ground state.", "The gap in r²SCAN is typically 20 to 30% too narrow, by our tests."], "values": {"refractive_index_at_long_wavelengths": 1.99, "electronic_permittivity": 3.98, "refractive_index_at_589_nm": 2.03, "refractive_index_at_589_nm_by_polarisation": {"across c": 2.05, "along c": 2.0}, "birefringence_at_long_wavelengths": 0.054, "birefringence_at_589_nm": 0.057, "abbe_number": 36, "onset_of_direct_absorption_at_1_per_μm_eV": 5.08, "onset_above_band_gap_eV": 0.21, "onset_of_direct_absorption_at_10_per_μm_eV": 5.52, "direct_absorption_at_589_nm_per_μm": 0, "efficiency_of_an_ideal_solar_cell_0.5_μm_thick_by_direct_absorption_percent": 0.0}, "structure": {"cell": {"a": 5.418, "c": 14.41}, "sites": [["Sc", "6c", 0, 0, 0.1455], ["In", "6c", 0, 0, 0.3579], ["O", "18f", 0.0083, 0.3029, 0.7519]], "relaxed_in": "r²SCAN", "starting_structure": "a calculated one from the Open Quantum Materials Database"}, "ground_state": {"method": "r²SCAN", "program": "dft", "energy_above_hull_meV_per_atom": 37, "magnetic_order": "none"}, "notes_on_the_results": {"notes": ["Every transition is moved up by 0.99 eV, which makes the least direct gap 5.08 eV, as in HSE06. The band gap in HSE06 is 4.88 eV, and without phonons nothing is absorbed between the two.", "The transition across r²SCAN's least direct gap, at a point near k = (0.03, 0.01, 0.07), is allowed: its Kane energy 2|p|²/m is 1.6 eV, as a mean over polarisations (2.3 across c and 0.24 along c). Another strong transition lies only 0.06 eV higher, and isn't counted.", "The polarisations' onsets lie close together: their spread, from where one reaches 1 per μm to where all do, is 0.01 eV.", "Up to 12 eV, the mean ε₂, smoothed, has peaks of 6.6 at 7.5 eV and 6.4 at 9.6 eV.", "The onsets share the error of HSE06's gap. In our tests on crystals other than halides to which it gave 4 to 6 eV, HSE06 missed 14 measured band gaps by 0.4 eV on average, nearly always too narrow, and 28 edges of absorption by as much, either way."]}, "run_times": {"this_property": ["HSE06 single point with band energies (10 atoms, 50 k-points, bands at 2 k-points): 18 s on 16 vCPUs (AMD EPYC).", "r²SCAN single point with independent-particle optics, 2 runs (10 atoms, 5×5×5 k-mesh): 4 s (1 k-point for the optics, 27 empty bands) and 2.2 min (39 empty bands) on 4 vCPUs (AMD EPYC).", "Together these used 14 vCPU-minutes."]}}